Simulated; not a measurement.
{"formula": "C20H18N4O4", "space_group": "P-1", "property": "orbital make-up of the electronic states", "method": {"name": "r²SCAN+rVV10, with Löwdin's projections of the states", "program": "our DFT code", "known_error": "In our tests on 61 crystals, our DFT code and VASP agreed within 0.05 eV on a centre and 1 point on a share nine times in ten, but another choice of orbitals often changes a share by 10 to 60% of itself, and typically moves a centre by 0.1 eV, or by 0.3 for an early metal's d and 0.7 for a metal's p."}, "notes": ["Our DFT code projects the states on free atoms' orbitals, made orthogonal by Löwdin's method, and our own script averages over energy, so counts and shares are approximate.", "A shell's centre is the mean energy of the middle 80% of its filled states, over all its element's atoms, and its marks are the means around their 10% and 90% points. Its count includes its share of the bonds, so a formally empty shell has one too.", "What a shell has below the lowest energy that is counted, as in the 2s bands of N, O and F, is left out, so its count can be short.", "Energies are from the valence-band top, and states are counted down to −12 eV. A shell may have gaps between its marks, so its centre is a mean and needn't be a level. Weight in a distant band can pull a mark far out, and the centre too.", "The shares of the highest filled and the lowest empty state are means over any states that are degenerate with them. Those within 0.3 eV can differ, since a flatter band nearby can outweigh that state.", "The rest of the states lies in shells that aren't named, such as most elements' outer s, or in no orbital, as between the atoms.", "The remaining notes are on the crystal's structure and ground state.", "In a crystal of molecules, the gap in r²SCAN+rVV10 was typically 35 to 45% narrower than by G₀W₀ in our tests."], "values": {"filled_shells": {"C 2p": {"electrons_per_atom": 2.7, "centre_eV": -5.31, "lower_mark_eV": -9.5, "upper_mark_eV": -1.3}, "H 1s": {"electrons_per_atom": 0.7, "centre_eV": -5.7, "lower_mark_eV": -9.4, "upper_mark_eV": -3.3}, "O 2p": {"electrons_per_atom": 4.3, "centre_eV": -4.36, "lower_mark_eV": -8.1, "upper_mark_eV": -1.6}, "N 2p": {"electrons_per_atom": 3.4, "centre_eV": -4.63, "lower_mark_eV": -9.7, "upper_mark_eV": -0.9}}, "shares_within_0.3_eV_of_the_valence_band_top_percent": {"C 2p": 84, "N 2p": 15, "O 2p": 1, "the rest": 1}, "shares_within_0.3_eV_of_the_conduction_band_bottom_percent": {"C 2p": 65, "N 2p": 30, "H 1s": 1, "the rest": 4}, "shares_of_the_highest_filled_state_percent": {"C 2p": 84, "N 2p": 14, "O 2p": 1, "the rest": 1}, "shares_of_the_lowest_empty_state_percent": {"C 2p": 67, "N 2p": 28, "the rest": 4}}, "structure": {"cell": {"a": 6.561, "b": 8.47, "c": 8.544, "alpha": 67.27, "beta": 69.98, "gamma": 86.25}, "sites": [["C", "2i", -0.0013, 0.1025, 0.237], ["C", "2i", 0.0766, 0.529, 0.5289], ["C", "2i", 0.2261, 0.9014, 0.1544], ["C", "2i", 0.2374, 0.5657, 0.694], ["C", "2i", 0.2989, 0.5676, 0.8345], ["C", "2i", 0.3222, 0.7306, 0.2164], ["C", "2i", 0.3615, 0.6669, 0.5131], ["C", "2i", 0.3941, 0.2315, 0.3929], ["C", "2i", 0.4843, 0.6694, 0.7879], ["C", "2i", 0.4534, 0.2296, 0.5347], ["H", "2i", 0.103, 0.8872, 0.6374], ["H", "2i", 0.0973, 0.8989, 0.844], ["H", "2i", 0.1246, 0.2083, 0.1596], ["H", "2i", 0.202, 0.4953, 0.9747], ["H", "2i", 0.2739, 0.6519, 0.1584], ["H", "2i", 0.2504, 0.1542, 0.4225], ["H", "2i", 0.3609, 0.1514, 0.6741], ["H", "2i", 0.4989, 0.7558, 0.1606], ["H", "2i", 0.4637, 0.3258, 0.1066], ["O", "2i", 0.0976, 0.9417, 0.2901], ["O", "2i", 0.2654, 0.9905, 0.996], ["N", "2i", 0.0619, 0.4813, 0.6996], ["N", "2i", 0.2569, 0.6403, 0.4097]], "relaxed_in": "r²SCAN+rVV10", "starting_structure": "a measured one from the Crystallography Open Database"}, "ground_state": {"method": "r²SCAN+rVV10", "program": "our DFT code", "energy_above_hull_meV_per_atom": 208, "magnetic_order": "none"}, "notes_on_the_results": {"notes": ["The remaining notes are on the crystal's structure and ground state.", "Its volume ends 6% smaller than in the measured structure from which it began. The calculation leaves out thermal and zero-point expansion."]}, "run_times": {"this_property": ["Our DFT code, r²SCAN+rVV10 single point with density of states (46 atoms, 4×4×4 k-mesh, 504-point k-mesh for the density of states): 90 s on 16 vCPUs (AMD EPYC)."]}}